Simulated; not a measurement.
{"formula": "Na2LaSbS4", "space_group": "Imma", "property": "electric field gradients and quadrupole couplings", "method": {"name": "r²SCAN", "program": "dft", "known_error": "In our tests on 74 crystals, 83 quadrupole couplings of various elements lay typically 10% from the measured ones, and within 25% four times in five, though small ones can be far off."}, "notes": ["The gradients are for atoms at rest. Vzz is the tensor's principal value of largest size. A coupling is the size of eQVzz/h, for the isotope's tabulated quadrupole moment Q (Stone, IAEA, INDC(NDS)-0833, 2021). A site's number counts its element's sites in the structure's order.", "Spin–orbit coupling is left out, which can move the gradients at and beside Sb. In our tests it moved some heavy elements' by next to nothing, and Bi's in Bi₂Se₃ by over half.", "The remaining notes are on the crystal's structure and ground state.", "The gap in r²SCAN is typically 20 to 30% too narrow, by our tests."], "caution": "Some of these results are doubtful; see the notes after them.", "structure": {"cell": {"a": 8.036, "b": 8.335, "c": 11.568}, "sites": [["Na", "4a", 0, 0, 0], ["Na", "4c", 0.25, 0.25, 0.25], ["La", "4b", 0, 0, 0.5], ["Sb", "4d", 0.25, 0.25, 0.75], ["S", "8h", 0, 0.0169, 0.7488], ["S", "8i", 0.2462, 0.25, 0.5096]], "relaxed_in": "r²SCAN", "starting_structure": "a calculated one from the Alexandria database"}, "values": {"sites": {"Na1": {"Vzz_1e21_V_per_m2": -0.174, "asymmetry": 0.12, "isotope": "23Na", "quadrupole_coupling_size_MHz": 0.438, "highest_NQR_line_MHz": 0.22}, "Na2": {"Vzz_1e21_V_per_m2": 0.141, "asymmetry": 1.0, "isotope": "23Na", "quadrupole_coupling_size_MHz": 0.355, "highest_NQR_line_MHz": 0.205}, "La": {"Vzz_1e21_V_per_m2": -5.35, "asymmetry": 0.32, "isotope": "139La", "quadrupole_coupling_size_MHz": 26.7, "highest_NQR_line_MHz": 5.66}, "Sb": {"Vzz_1e21_V_per_m2": -1.34, "asymmetry": 0.0, "Vzz_axis": "at 50° to its shortest bond (to S)", "isotope": "121Sb", "quadrupole_coupling_size_MHz": 17.5, "highest_NQR_line_MHz": 5.26}, "S1": {"Vzz_1e21_V_per_m2": -8.1, "asymmetry": 0.06, "isotope": "33S", "quadrupole_coupling_size_MHz": 13.6, "highest_NQR_line_MHz": 6.8}, "S2": {"Vzz_1e21_V_per_m2": 7.89, "asymmetry": 0.05, "isotope": "33S", "quadrupole_coupling_size_MHz": 13.2, "highest_NQR_line_MHz": 6.62}}}, "ground_state": {"method": "r²SCAN", "program": "dft", "energy_above_hull_meV_per_atom": 35, "magnetic_order": "none"}, "notes_on_the_results": {"notes": ["Among the atoms of Sb, Vzz lies along 2 different directions.", "By Löwdin's projections, Sb's p orbital along the axis of Vzz holds 0.74 electrons, and the two across it 0.73 each on average. These counts move charge from anions to cations, so they compare only between sites with like neighbours, and to about 0.03 electron. In our tests an imbalance of under 0.2 electron followed the gradient poorly.", "Where the asymmetry is near 1, Vzz's sign and axis say little."]}, "run_times": {"this_property": ["r²SCAN single point with electric field gradients (16 atoms, 5×5×5 k-mesh): 14 s on 4 vCPUs (Intel Xeon).", "r²SCAN single point (16 atoms, 5×5×5 k-mesh): 53 s on 4 vCPUs (Intel Xeon).", "Together these used 4.5 vCPU-minutes."]}}